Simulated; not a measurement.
{"formula": "CaSb2F8", "space_group": "C2/m", "property": "surface energy and band edges", "of": {"face": "(1 1 0)", "termination": "F, with F at 1.38 Å and Sb at 1.66 Å beneath it as cut"}, "method": {"name": "r²SCAN+rVV10 on a slab, with HSE06 for the band edges that are marked so", "program": "dft", "known_error": "In our tests on ten faces, ionisation energies were on average 0.4 eV off in HSE06 and 0.8 in r²SCAN, and up to 1.1 and 1.7 too low (MgO), and seven faces' affinities 0.3 and 0.4 eV off on average, and up to 0.9 and 1.2; the surface energy is untested."}, "notes": ["The band edges are the crystal's own, and leave out the face's states in the gap.", "Layers, chains or molecules can stay where the learned potential left them, with forces under the limit, so the outer atoms' moves are unsure.", "The cut isn't flat, but goes round some atoms.", "The cut breaks 6.6 Ca–F (2.24 Å) bonds per nm², besides 6.6 Sb–F (2.55 Å) contacts, for the two new faces together.", "The slab is bare and stoichiometric. A learned potential (PET-OMat) chose its cut and starting positions, from which r²SCAN+rVV10 relaxed it, with its middle held. A reconstruction may have been missed.", "The values leave out spin–orbit coupling.", "The remaining notes are on the crystal's structure and ground state.", "The gap of a halide in r²SCAN+rVV10 is typically 25 to 35% too narrow, by our tests."], "caution": "Some of these results are doubtful; see the notes after them.", "values": {"surface_energy_J_per_m2": 0.38, "ionisation_energy_eV": 6.49, "electron_affinity_eV": 1.51, "ionisation_energy_hse06_eV": 7.0, "electron_affinity_hse06_eV": 1.17, "gap_at_face_eV": 4.77, "empty_surface_states_below_conduction_bottom_eV": 0.2, "tensile_surface_stress_averaged_over_directions_N_per_m": 0.1, "outer_atoms_move_out_from_slab_middle_A": {"F": -1.55}}, "structure": {"cell": {"a": 9.615, "b": 7.192, "c": 5.158, "beta": 106.9}, "sites": [["Ca", "2a", 0, 0, 0], ["Sb", "4i", 0.3389, 0, 0.6805], ["F", "4i", 0.1377, 0, 0.7041], ["F", "4i", 0.3891, 0, 0.0806], ["F", "8j", 0.1554, 0.2121, 0.2395]], "relaxed_in": "r²SCAN+rVV10", "starting_structure": "a calculated one from the Alexandria database", "slab": {"atoms": 33, "thickness_A": 17.0, "surface_cell": {"a": 5.16, "b": 6.0, "gamma": 76.5}}}, "ground_state": {"method": "r²SCAN+rVV10", "program": "dft", "energy_above_hull_meV_per_atom": 23, "magnetic_order": "none"}, "notes_on_the_results": {"notes": ["Relaxing forms new Ca–F bonds of 2.36 Å in place of severed ones.", "It moves F atoms by up to 2.4 Å, so the values are of a face that has rearranged, and may no longer end as it was cut.", "Another cut of this face gives 0.28 J/m²."]}, "run_times": {"this_property": ["The learned potential PET-OMat, first guess at the structure, which DFT may not use (11 atoms): 14 s on 4 vCPUs (AMD EPYC).", "The learned potential PET-OMat, screening and relaxations of candidate slabs, 3 runs (at most 128 atoms): from 90 s (1 face) to 10 min (13 faces) on 16 vCPUs (AMD EPYC), summing to 14 min.", "r²SCAN+rVV10 relaxation in a fixed cell (33 atoms, 9 k-points, cell with vacuum, 6 steps): 51 s on 4 vCPUs (Intel Xeon Platinum 8259CL).", "r²SCAN+rVV10 single point, 2 runs: 6 s (11 atoms, 80 k-points) and 20 s (33 atoms, 16 k-points, cell with vacuum) on 4 vCPUs.", "r²SCAN+rVV10 relaxation in a fixed cell, 9 runs (cell with vacuum): from 16 s (33 atoms, 9 k-points, 6 steps) to 35 s (55 atoms, 9 k-points, 9 steps) on 16 vCPUs, summing to 3.7 min.", "r²SCAN+rVV10 single point, 9 runs (cell with vacuum): from 8 s (33 atoms, 9 k-points) to 20 s (55 atoms, 16 k-points) on 16 vCPUs (AMD EPYC), summing to 2.0 min.", "r²SCAN+rVV10 single point, 7 runs: from 17 s (22 atoms, 6 k-points, cell with vacuum) to 59 s (33 atoms, 4 k-points, cell with vacuum) on 4 vCPUs, summing to 3.9 min.", "r²SCAN+rVV10 single point with band energies, 5 runs (cell with vacuum): from 26 s (55 atoms, 16 k-points, bands at 13 k-points) to 35 s (55 atoms, 9 k-points, bands at 13 k-points) on 16 vCPUs (AMD EPYC), summing to 2.6 min.", "r²SCAN+rVV10 single point with band energies, 2 runs (11 atoms, bands at 1 k-point): 7 s (36 k-points) and 7 s (45 k-points) on 4 vCPUs (AMD EPYC).", "HSE06 single point with band energies (11 atoms, 36 k-points, bands at 3 k-points): 15 s on 16 vCPUs (AMD EPYC).", "HSE06 single point, 5 runs (cell with vacuum): from 20 s (33 atoms, 4 k-points) to 32 s (22 atoms, 6 k-points) on 16 vCPUs (AMD EPYC), summing to 2.1 min.", "Together these used 7.0 vCPU-hours.", "These runs were for 5 cuts of its faces together."]}}